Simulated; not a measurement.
{"series": "The Ni adatom on NiAl (CsCl type)", "what_changes": "the face", "about": "These values are gathered from the members' own records, and the series may have further members that aren't given here. A pair of members is compared in the methods that have both. The methods disagree on it if two put it in opposite orders, each by more than any stated margin, and it's otherwise too close to tell if one is within that margin. Signs are counted likewise. A percentage is null where the mean size is within the margin. Agreement between methods doesn't show that they're right.", "quantities": [{"quantity": "its migration barrier in the easiest direction, in eV", "methods_and_checks": ["Plane-wave DFT, on the structures of each member's meta-GGA, which began from a learned potential's search. PBEsol and RPBE are single points. A migration barrier is the highest saddle of the lowest route found on which the defect advances without end, over the lowest form that has the same atoms, which needn't lie on that route. The faces are bare and relaxed, and are ideal cuts unless a note says otherwise. A plane's energy here is the mean of an ideal cut's two sides, so a single face of another plane can be lower. This method missed its lab check. The main method differed from 11 measured barriers of a metal's own adatom, on faces of Al, Cu, Ir, Rh and W, by 22% on average (9 too high), and gave no value for 1 more. Our limit for passing is 20%. Vacancies, formation energies and compounds' faces are unchecked."], "members": [{"member": "(100)"}, {"member": "(110)", "note": "Its cell has 80 sites. The search found other magnetic states, lower by up to 0.09 eV in r²SCAN. Their energies are used, but their structures weren't relaxed again. r²SCAN tends to overstate metals' magnetism.", "r²SCAN": 0.42, "PBEsol": 0.51, "RPBE": 0.42}, {"member": "(111)", "note": "Its cell has 99 sites. In r²SCAN the Ni adatom on (111) forms for under 0.15 eV, so in equilibrium this face wouldn't stay as it was cut.", "r²SCAN": 1.54, "PBEsol": 1.5, "RPBE": 1.31}, {"member": "(210)"}, {"member": "(211)", "note": "Its cell has 96 sites. In r²SCAN the Ni adatom on (211) rests at 0 K as Ni on Al's site and Al adatom, which is 0.26 eV lower, and its barrier counts from there. From the route's own lowest form its barrier is 0.48 eV in r²SCAN. The search found other magnetic states, lower by up to 0.10 eV in r²SCAN. Their energies are used, but their structures weren't relaxed again. r²SCAN tends to overstate metals' magnetism.", "r²SCAN": 0.74, "PBEsol": 0.89, "RPBE": 0.62}]}, {"quantity": "its activation energy in the easiest direction, with its effective formation from the bulk at the exact composition, in eV", "methods_and_checks": ["Plane-wave DFT, on the structures of each member's meta-GGA, which began from a learned potential's search. PBEsol and RPBE are single points. A migration barrier is the highest saddle of the lowest route found on which the defect advances without end, over the lowest form that has the same atoms, which needn't lie on that route. The faces are bare and relaxed, and are ideal cuts unless a note says otherwise. A plane's energy here is the mean of an ideal cut's two sides, so a single face of another plane can be lower. This method missed its lab check. The main method differed from 11 measured barriers of a metal's own adatom, on faces of Al, Cu, Ir, Rh and W, by 22% on average (9 too high), and gave no value for 1 more. Our limit for passing is 20%. Vacancies, formation energies and compounds' faces are unchecked."], "members": [{"member": "(100)"}, {"member": "(110)", "note": "Its cell has 80 sites. The search found other magnetic states, lower by up to 0.09 eV in r²SCAN. Their energies are used, but their structures weren't relaxed again. r²SCAN tends to overstate metals' magnetism.", "r²SCAN": 1.92, "PBEsol": 2.04, "RPBE": 1.67}, {"member": "(210)"}, {"member": "(211)", "note": "Its cell has 96 sites. In r²SCAN the Ni adatom on (211) rests at 0 K as Ni on Al's site and Al adatom, which is 0.26 eV lower, and its barrier counts from there. From the route's own lowest form its barrier is 0.48 eV in r²SCAN. The search found other magnetic states, lower by up to 0.10 eV in r²SCAN. Their energies are used, but their structures weren't relaxed again. r²SCAN tends to overstate metals' magnetism.", "r²SCAN": 1.3, "PBEsol": 1.39, "RPBE": 1.2}]}]}